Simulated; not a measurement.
{"formula": "Ca3Cd3PdO8", "space_group": "R-3m", "property": "relaxed structure and formation energy", "method": {"name": "r²SCAN", "program": "dft", "known_error": "On oxides and halides in our tests, it missed measured formation enthalpies by 0.07 eV per atom and volumes by 1% on average. Its competing phases and elements may have used any of our builds. Put on one zero, their energies agreed within 0.13 meV per atom in nine of ten, but about one magnetic run in fifty ended in another state."}, "notes": ["A learned potential took the relaxation's first steps, and DFT finished it. No distortion of lower symmetry was looked for, except any that an order of spins or orbitals brings, so the crystal may be unstable against one.", "The hull is built from a list of measured and predicted phases of these elements, in the same method. Most of those were relaxed by a learned potential and then loosely by DFT, which in a few left the potential's cell as it was.", "In our tests the cohesive energies of 22 transition metals missed by 0.4 eV per atom on average, and a compound carries its elements' errors in proportion.", "A label such as O1 counts that element's sites, in the structure's order.", "Our list of phases has no other structure of this formula, so none was compared.", "The gap of an oxide of Zn, Cd, In or tetravalent Sn in r²SCAN is often half the real one."], "structure": {"cell": {"a": 6.664, "c": 16.016}, "sites": [["Ca", "9d", 0.5, 0, 0.5], ["Cd", "9e", 0.5, 0, 0], ["Pd", "3a", 0, 0, 0], ["O", "6c", 0, 0, 0.2487], ["O", "18h", 0.1457, 0.8543, 0.0722]], "relaxed_in": "r²SCAN", "before_relaxation": {"source": "a calculated one from the Alexandria database", "space_group": "R-3m", "cell": {"a": 6.763, "c": 16.179}, "sites": [["Ca", "9d", 0.5, 0, 0.5], ["Cd", "9e", 0.5, 0, 0], ["Pd", "3a", 0, 0, 0], ["O", "6c", 0, 0, 0.2476], ["O", "18h", 0.1457, 0.8543, 0.0727]]}}, "values": {"formation_energy_eV_per_atom": -1.94, "energy_above_hull_meV_per_atom": 0, "cohesive_energy_eV_per_atom": 4.36, "band_gap_eV": 1.87, "gap_is_direct": false, "least_direct_gap_eV": 2.26, "density_g_per_cm3": 5.6, "volume_Å3_per_atom": 13.69, "magnetic_order": "none", "dimensions_of_bonding": 3, "is_polar": false, "nearest_neighbours_Å": {"Pd–O": 2.04, "Ca–O": 2.33, "Cd–O": 2.35}, "neighbours": {"Ca": "6 O (2 at 2.33 and 4 at 2.36 Å) [CaO₆ octahedron, angles 76 to 104°]", "Cd": "6 O (2 at 2.35 and 4 at 2.36 Å) [CdO₆ octahedron, angles 75 to 105°]", "Pd": "6 O at 2.04 Å [PdO₆ octahedron]", "O1": "3 Ca at 2.33 Å and 3 Cd at 2.35 Å", "O2": "1 Pd at 2.04 Å, 2 Cd at 2.36 Å and 2 Ca at 2.36 Å"}, "shortest_distances_of_other_pairs_Å": {"Ca–Cd": 3.29, "Ca–Pd": 3.29, "Ca–Ca": 3.33, "Cd–Cd": 3.33, "Cd–Pd": 3.33}, "lowest_mixture_of_other_formulas": [{"formula": "Ca2PdO4", "space_group": "Pbam", "share_of_atoms": 0.467, "formation_energy_eV_per_atom": -2.14, "structure_is_from": "OQMD"}, {"formula": "CaCd2O3", "space_group": "Immm", "share_of_atoms": 0.267, "formation_energy_eV_per_atom": -1.926, "structure_is_from": "Alexandria"}, {"formula": "CaCd5O6", "space_group": "C2/m", "share_of_atoms": 0.267, "formation_energy_eV_per_atom": -1.593, "structure_is_from": "OQMD"}], "energy_above_that_mixture_meV_per_atom": -3}, "notes_on_the_results": {"notes": ["Through its 6 O, Ca shares edges with 4 Ca, 4 Cd and 2 Pd, and corners with 6 Cd. Through its 6 O, Cd shares edges with 4 Ca, 4 Cd and 2 Pd, and corners with 6 Ca. Through its 6 O, Pd shares edges with 6 Ca and 6 Cd.", "The formation energy is relative to fcc Ca, hcp Cd, fcc Pd (ferromagnetic in r²SCAN, unlike the real metal; the moments lower that metal by about 10 meV per Pd atom) and O₂ molecules.", "No moments survive from a start with parallel spins.", "The band gap is indirect, from the zone-boundary point k = (0, 0, 1.5) to the zone-boundary point k = (0, 0.5, 1). The least direct gap lies at the zone-boundary point k = (0, 0.5, 1). Here k is in the reciprocal axes of the conventional cell."]}, "run_times": {"relaxation_and_ground_state": ["The learned potential PET-MAD, first guess at the structure, which DFT may not use (15 atoms): 11 s on 4 vCPUs (AMD EPYC).", "r²SCAN single point, 2 runs (15 atoms): 13 s (6×6×6 k-mesh) and 16 s (4×4×4 k-mesh, spin-polarised) on 4 vCPUs (AMD EPYC).", "r²SCAN relaxation (15 atoms, 4×4×4 k-mesh, 5 steps): 13 s on 4 vCPUs (AMD EPYC).", "r²SCAN single point with band energies, 3 runs (15 atoms, 50 k-points): from 9 s (bands at 15 k-points) to 14 s (bands at 60 k-points) on 4 vCPUs (AMD EPYC), summing to 36 s.", "Together these used 5.9 vCPU-minutes."]}}